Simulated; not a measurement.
{"formula": "Ba4Rh2AgZn", "space_group": "P-6m2", "property": "plasma frequency and Fermi velocity", "method": {"name": "r²SCAN+rVV10", "program": "The DFT code and BoltzTraP2 26.3.1", "known_error": "In our tests on 28 metals, its plasma frequencies missed the measured ones by 13% in the median and were mostly too high, most of all in the magnets Fe and FeSn, at 1.7 and 2.6 times the measured."}, "notes": ["BoltzTraP2 interpolated the bands from 425 irreducible k-points. The sums over the Fermi surface are at 300 K, without spin–orbit coupling. The plasma frequency is Drude's, unscreened. All electrons are taken to have one mean free path λ, which isn't calculated. Correlations that make electrons heavier are left out."], "structure": {"cell": {"a": 4.527, "c": 16.816}, "sites": [["Ba", "2g", 0, 0, 0.3779], ["Ba", "2h", "1/3", "2/3", 0.1217], ["Rh", "1e", "2/3", "1/3", 0], ["Rh", "1f", "2/3", "1/3", 0.5], ["Ag", "1a", 0, 0, 0], ["Zn", "1d", "1/3", "2/3", 0.5]], "relaxed_in": "r²SCAN+rVV10", "starting_structure": "a calculated one from the Open Quantum Materials Database"}, "values": {"plasma_frequency_eV": 2.35, "rms_fermi_velocity_1e5_m_per_s": 3.39, "resistivity_times_mean_free_path_1e-16_ohm_m2": 33.2, "lowest_plasma_frequency_eV": 2.27, "highest_plasma_frequency_eV": 2.5, "resistivity_times_mean_free_path_along_best_axis_1e-16_ohm_m2": 32.1, "resistivity_times_mean_free_path_along_worst_axis_1e-16_ohm_m2": 35.7}, "ground_state": {"method": "r²SCAN+rVV10", "program": "dft", "energy_above_hull_meV_per_atom": 52, "magnetic_order": "none"}, "notes_on_the_results": {"notes": ["The plasma frequency is 2.27 eV in the ab plane and 2.50 along c, with a root mean square of 2.35. On their own k-mesh, these sums have 0.68 states per eV and atom at the Fermi level.", "The resistivity times λ is 32.1 × 10⁻¹⁶ Ω m² in the ab plane and 35.7 along c, with a harmonic mean of 33.2."]}, "run_times": {"this_property": ["r²SCAN+rVV10 single point with band energies (8 atoms, 243 k-points, bands at 28 k-points): 23 s on 4 vCPUs (AMD EPYC).", "r²SCAN+rVV10 single point with band energies, 6 runs (8 atoms, 243 k-points): from 13 s (bands at 81 k-points) to 29 s (bands at 320 k-points) on 16 vCPUs (AMD EPYC), summing to 2.2 min.", "BoltzTraP2, band interpolation and Boltzmann transport, 4 runs (8 atoms): from 2 s (5 bands, 28 irreducible k-points) to 4 s (4 bands, 425 irreducible k-points) on 4 vCPUs (AMD EPYC), summing to 11 s.", "Together these used 37 vCPU-minutes."]}}